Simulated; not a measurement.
{"what": "the Ga 2p, Al 2p and N 1s XPS lines at a defect", "defect": "a vacancy of N", "place": "4.0 Å into the Al₀.₂₅Ga₀.₇₅N from interface 1, the Ga face, (0001), of Al₀.₂₅Ga₀.₇₅N under Al₂O₃", "stack": "Al₂O₃ on Al₀.₂₅Ga₀.₇₅N(0001)", "series": ["XPS lines: the N vacancy in a stack of Al₂O₃ on Al₀.₂₅Ga₀.₇₅N(0001), by its depth at interface 1, the Ga face, (0001), of Al₀.₂₅Ga₀.₇₅N under Al₂O₃"], "model": "The clean cell has 285 atoms and is 11.5 × 11.5 Å in the plane. It repeats 13 Å of Al₀.₂₅Ga₀.₇₅N and 11 Å of amorphous Al₂O₃, with no vacuum. The cell is a periodic stack of 13 Å of Al₀.₂₅Ga₀.₇₅N(0001), at GaN's r²SCAN lattice in the plane, and 11 Å of amorphous Al₂O₃, of about 3.2 g/cm³. The alloy's Al atoms lie at random, while its band edges are those of an ordered crystal. The channel's two faces have 12 N–Al, 10 Ga–O, 4 Al–O, 3 N–H and 1 Ga–H bonds. The film has just enough oxygen to close every shell. The learned potentials NEP89 and PET-MAD melted the film and cooled it over about 110 ps, with restraints that kept the faces' chosen bonds, the layers and a small dipole, and hindered its crystallising. It was chosen from several such quenches for a clean gap and a weak field in the channel, in r²SCAN, as Al₂O₃ on GaN(0001), whose elements were then changed. r²SCAN made and undid 24 defects in it, to let it settle, and relaxed its atoms and its period. A real interface has many local structures, and this is only one model. The disorder of so small a cell leaves a built-in field of about 0.6 V/nm in the film, in HSE06, which shifts its levels with depth. The Al₂O₃ has partly ordered, following the crystal, with its O in five planes, so it is no true glass, though its band edges are taken as the glass's.", "method": "XPS binding energies by ΔSCF in VASP 6.6.1, with plane waves to 420 eV and PAW potentials, in the screened hybrid HSE06, the meta-GGA r²SCAN and the GGA PBEsol, each self-consistent. A binding energy is the total energy with one core electron taken from one atom, less the ground state's, with the atoms held. The valence electrons relax about the hole. The hole is spherical and has no spin, and the other core electrons are frozen, so there are no multiplets, spin–orbit splittings, satellites or widths. The structures were relaxed beforehand in our DFT code's HSE06. The runs have the one k-point (¼, ¼, ¼). The electron leaves the cell, and the hole's periodic images are removed by this study's own solution of Komsa and Pasquarello's model, with the layers' calculated optical permittivities. That leaves a lone hole at its nearest interface, with the thick layer on each side going on for ever, and with any layer of under 8.5 Å between them as it is. No layer has free carriers. The defect has the lowest form that a search found near its site, from starts that were built by rule or proposed by learned potentials. It's named as it was built, and its bonds show what it became. Only a few of the added and near atoms have a hole. Most near ones were picked for a bond to an added atom or for the largest change of their potential in our DFT code, so they aren't typical. Each charge has the spin that a search for lower electronic states found in our DFT code, and keeps it with the hole. Of the charges that stayed at the defect, those given are up to three that HSE06 has lowest as the Fermi level crosses the gap of Al₀.₂₅Ga₀.₇₅N, with the one at its top, and the neutral one of a bare O vacancy. None under −4 was tried, and those over +4 only for some impurities and added protons. The defect's own images are removed by that model too, with static permittivities, and its cell is lined up with the clean stack at the far atoms. The PAW files are Al_GW, Ga_d, H, N and O. VASP's warning from BRMIX comes once, as a charged cell's run starts from neutral atoms' densities, and is harmless there. Where mixing didn't settle, a run went on by direct minimisation, and any error from FEXCP is that first try's.", "known_errors": "Against measurements, this study's HSE06 values (r²SCAN's at metals) were off on average by 0.32 eV (28.4%) in 55 shifts of atoms at interfaces or defects (with the right sign in 50 of the 51 of 0.3 eV or more), 0.33 eV (12.1%) in 16 shifts between layers (with the right sign in 16 of the 16 of 0.3 eV or more) and 0.42 eV (42% of a typical shift of 1 eV) in 38 lines counted from another element's or from a metal's Fermi level. Our marks are 25% with nine right signs in ten for each of the first two groups, and 0.5 eV for the third. By those, the first misses. Without GeO₂'s values, whose miss led us to change Ge's PAW file, the first group was 0.29 eV (26.6%) off, and the first misses. 49 more measured values have no calculated one. A measured peak's assignment to a bonding is itself often inferred, and some were measured on another shell, as Ga's and Ge's 3d. Of the shifts in the first two groups, Ga's 6 were 0.39 eV (55%) off, too small. As a test of the frozen core, HSE06's shifts between gas molecules were set against all-electron ΔSCF in PySCF: Ga 2p was, on average over 2 shifts, 0.08 eV (5%) too large; Al 2p was, on average over 2 shifts, 0.15 eV (12%) off; N 1s was, on average over 5 shifts, 0.07 eV (2%) off. In r²SCAN, a cell of twice the area moved six shifts in three clean stacks by up to 0.04 eV (4% of a shift of 1 eV), and a 4 × 4 mesh of k-points by up to 0.01. A shift between two layers includes this model's interface dipole. Its error can only be judged from the band offsets, which have the functional's own error too. In our DFT code's HSE06 its barrier for holes from Al₀.₂₅Ga₀.₇₅N into amorphous Al₂O₃, at its (0001) face, is 0.77 eV (77%) under the median of 2 laboratories' measurements. Over this study's defects the size checks average 0.02, 0.03 and 0.07 eV at charges 0, ±1 and ±2 (about 9, 3 and 6% of the initial-state changes), though far-reaching forms have none. At ±3 and ±4, where few have one, the correction for the defect's images averages 0.4 eV (25%). No higher charge has one, so those are the least sure. ", "notes": ["In HSE06, r²SCAN and PBEsol the hole on Al108 in charge 0 moves the unpaired electrons among the defect's atoms, which is counted in its screening, though sudden photoemission need not do that.", "An unpaired electron splits the lines of the atoms that it lies on, and the values are of the mean."], "conventions": "A shift is positive where the binding energy is higher, and counts from a layer's mean line in the clean stack: Ga 2p, Al 2p and N 1s from that of the Al₀.₂₅Ga₀.₇₅N. A mean line is that of the layer's regular inner atoms, with their mean initial state and the mean screening of up to three of them. A shift's initial-state part is that of the core's Kohn–Sham level in the ground state, and its final-state part is the rest, which comes from how the hole is screened. Each binding energy is calculated as a difference from the same line in a gas, and put on an absolute scale by the measured Al 2p at 79.33 eV in Al(C₅H₇O₂)₃ (as given in Schaaf, Lawrence Berkeley Laboratory preprint LBL-4176, 1975, on an old scale that is probably about 0.2 eV low) and N 1s at 405.56 eV in NH₃ (as given in Huang, J. Chem. Theory Comput., 20, 7990, 2024). A shift uses no measured value. The valence edge of Al₀.₂₅Ga₀.₇₅N is its bulk's, at the layer's middle in the clean stack, in each functional's own bands, and a crystal's includes spin–orbit coupling. Its distance from this cell's last filled level is our DFT code's, with r²SCAN's for PBEsol. A measurement from the Fermi level is higher by that level's height over the edge. An IAO charge is an atom's charge in our DFT code's intrinsic atomic orbitals, in HSE06, without the hole. Atoms keep their numbers in the clean stack. A depth counts from the plane that divides two layers, which an interface's own atoms can lie on either side of. Interface 1 is the Ga face, (0001), of Al₀.₂₅Ga₀.₇₅N under Al₂O₃. Interface 2 is the N face, (000-1), of Al₀.₂₅Ga₀.₇₅N under Al₂O₃. Added atoms follow the last. A change is an atom's binding energy with the defect, less its own in the clean stack. Places in Å count from the defect's centre, with z across the layers. A size check is what a cell of twice the area, relaxed again, would add to a line's initial-state part, going by the potential at that atom in our DFT code's HSE06. The values don't include it.", "mean_lines_of_the_clean_stack": [{"line": "Al 2p", "layer": "Al₀.₂₅Ga₀.₇₅N", "inner_atoms": 11, "of_which_a_hole_counts_in_the_mean": 1, "shift_eV": "the zero", "Al 2p binding energy from the valence edge of Al₀.₂₅Ga₀.₇₅N, eV": {"HSE06": 71.44, "r²SCAN": 71.99, "PBEsol": 72.3}, "standard_deviation_of_their_initial_state_shifts_in_PBEsol_eV": 0.08, "slope_of_the_layer's_initial_state_shifts_along_z_in_PBEsol_eV_per_nm": -0.04, "part of the line that is screening by the other layers, in the continuum model, eV": 0.04}, {"line": "Ga 2p", "layer": "Al₀.₂₅Ga₀.₇₅N", "inner_atoms": 34, "of_which_a_hole_counts_in_the_mean": 1, "shift_eV": "the zero", "Ga 2p binding energy from the valence edge of Al₀.₂₅Ga₀.₇₅N, less that of gaseous GaCl₃ from the vacuum, eV": {"HSE06": -11.24, "r²SCAN": -10.66, "PBEsol": -10.32}, "standard_deviation_of_their_initial_state_shifts_in_PBEsol_eV": 0.05, "slope_of_the_layer's_initial_state_shifts_along_z_in_PBEsol_eV_per_nm": -0.04, "part of the line that is screening by the other layers, in the continuum model, eV": 0.03}, {"line": "N 1s", "layer": "Al₀.₂₅Ga₀.₇₅N", "inner_atoms": 45, "of_which_a_hole_counts_in_the_mean": 1, "shift_eV": "the zero", "N 1s binding energy from the valence edge of Al₀.₂₅Ga₀.₇₅N, eV": {"HSE06": 395.01, "r²SCAN": 395.47, "PBEsol": 395.94}, "standard_deviation_of_their_initial_state_shifts_in_PBEsol_eV": 0.15, "slope_of_the_layer's_initial_state_shifts_along_z_in_PBEsol_eV_per_nm": -0.04, "part of the line that is screening by the other layers, in the continuum model, eV": 0.03}, {"line": "Al 2p", "layer": "amorphous Al₂O₃", "inner_atoms": 27, "of_which_a_hole_counts_in_the_mean": 3, "shift_eV": {"HSE06": 1.28, "r²SCAN": 1.3, "PBEsol": 1.19}, "Al 2p binding energy from the valence edge of Al₀.₂₅Ga₀.₇₅N, eV": {"HSE06": 72.72, "r²SCAN": 73.29, "PBEsol": 73.49}, "standard_deviation_of_their_initial_state_shifts_in_PBEsol_eV": 0.39, "slope_of_the_layer's_initial_state_shifts_along_z_in_PBEsol_eV_per_nm": 0.51, "part of the line that is screening by the other layers, in the continuum model, eV": -0.08}], "the_same_atoms_in_the_clean_stack": [{"atom": "Ga107", "place": "3.4 Å into the Al₀.₂₅Ga₀.₇₅N from interface 1", "bonds_angstrom": {"N98": 1.95, "N95": 1.954, "N92": 1.959, "N122": 1.971}, "iao_charge": 0.85, "Ga 2p shift, eV": {"HSE06": 0.12, "r²SCAN": 0.11, "PBEsol": 0.11}, "parts_of_PBEsol's_shift_eV": {"initial_state": 0.07, "final_state": 0.04}}, {"atom": "Al108", "place": "3.5 Å into the Al₀.₂₅Ga₀.₇₅N from interface 1", "bonds_angstrom": {"N96": 1.891, "N92": 1.9, "N93": 1.905, "N123": 1.913}, "iao_charge": 1.08, "Al 2p shift, eV": {"HSE06": 0.08, "r²SCAN": 0.08, "PBEsol": 0.07}, "parts_of_PBEsol's_shift_eV": {"initial_state": 0.05, "final_state": 0.02}}, {"atom": "N98", "place": "4.1 Å into the Al₀.₂₅Ga₀.₇₅N from interface 1", "bonds_angstrom": {"Al114": 1.894, "Al83": 1.902, "Ga107": 1.95, "Ga110": 1.963}, "iao_charge": -0.96, "N 1s shift, eV": {"HSE06": -0.09, "r²SCAN": -0.08, "PBEsol": -0.1}, "parts_of_PBEsol's_shift_eV": {"initial_state": -0.26, "final_state": 0.16}}], "with_the_defect": [{"charge": "+3", "net_spin_moment_mu_B": 0, "Fermi levels at which our DFT code's HSE06 has it lowest of the charges that stayed at the defect, in eV over the valence edge of Al₀.₂₅Ga₀.₇₅N where that layer comes nearest, in a gap of 3.71 eV": [0.0, 0.61], "place": "4.0 Å into the Al₀.₂₅Ga₀.₇₅N from interface 1", "atoms_with_a_hole": [{"atom": "Ga107", "which": "2.4 Å from the defect's centre", "place": "3.3 Å into the Al₀.₂₅Ga₀.₇₅N from interface 1", "bonds_angstrom": {"N98": 1.866, "N95": 1.87, "N122": 1.882}, "bond_angles_degrees": [117, 119, 120], "iao_charge": 0.89, "Ga 2p shift, eV": {"HSE06": 2.16, "r²SCAN": 2.01, "PBEsol": 1.85}, "parts_of_PBEsol's_shift_eV": {"initial_state": 2.08, "final_state": -0.23}, "change_eV": {"HSE06": 2.04, "r²SCAN": 1.89, "PBEsol": 1.74}, "parts_of_PBEsol's_change_eV": {"initial_state": 2.01, "final_state": -0.27}, "size_check_eV": 0.01}, {"atom": "Al108", "which": "2.4 Å from the defect's centre", "place": "3.3 Å into the Al₀.₂₅Ga₀.₇₅N from interface 1", "bonds_angstrom": {"N96": 1.803, "N93": 1.817, "N123": 1.825}, "bond_angles_degrees": [117, 118, 121], "iao_charge": 1.11, "Al 2p shift, eV": {"HSE06": 1.98, "r²SCAN": 1.83, "PBEsol": 1.71}, "parts_of_PBEsol's_shift_eV": {"initial_state": 1.82, "final_state": -0.11}, "change_eV": {"HSE06": 1.9, "r²SCAN": 1.74, "PBEsol": 1.64}, "parts_of_PBEsol's_change_eV": {"initial_state": 1.77, "final_state": -0.13}, "size_check_eV": 0.02}, {"atom": "N98", "which": "3.3 Å from the defect's centre", "place": "4.1 Å into the Al₀.₂₅Ga₀.₇₅N from interface 1", "bonds_angstrom": {"Ga107": 1.866, "Al83": 1.924, "Al114": 1.936, "Ga110": 1.983}, "iao_charge": -0.94, "N 1s shift, eV": {"HSE06": 1.34, "r²SCAN": 1.29, "PBEsol": 1.19}, "parts_of_PBEsol's_shift_eV": {"initial_state": 1.17, "final_state": 0.02}, "change_eV": {"HSE06": 1.43, "r²SCAN": 1.37, "PBEsol": 1.28}, "parts_of_PBEsol's_change_eV": {"initial_state": 1.43, "final_state": -0.15}, "size_check_eV": 0.01}], "near_atoms_angstrom": {"Al108": [0.63, 2.18, 0.69], "Ga107": [1.63, -1.59, 0.72], "Al106": [-2.19, -0.68, 0.83], "Ga77": [0.05, -0.04, -2.55], "N123": [0.59, 1.76, 2.47], "N91": [-2.12, -2.29, -0.01], "N93": [-0.83, 3.01, -0.01], "N103": [-3.05, 0.68, -0.06], "N122": [1.3, -1.33, 2.56], "Ga137": [0.01, 0.01, 3.17], "N61": [-1.76, -0.51, -2.62], "N95": [3.1, -0.77, -0.09], "N96": [2.24, 2.28, -0.12], "N121": [-1.79, -0.54, 2.62], "N63": [0.49, 1.77, -2.64], "N98": [0.94, -3.11, -0.11], "N62": [1.38, -1.36, -2.7]}, "PBEsol's initial-state changes of the near atoms' lines, with no hole, eV": {"Al108 2p": 1.77, "Ga107 2p": 2.01, "Al106 2p": 1.73, "Ga77 2p": 1.73, "N123 1s": 1.41, "N91 1s": 1.27, "N93 1s": 1.23, "N103 1s": 1.32, "N122 1s": 1.5, "Ga137 2p": 1.25, "N61 1s": 1.23, "N95 1s": 1.37, "N96 1s": 1.21, "N121 1s": 1.3, "N63 1s": 1.22, "N98 1s": 1.43, "N62 1s": 1.26}}, {"charge": "+1", "net_spin_moment_mu_B": 0, "Fermi levels at which our DFT code's HSE06 has it lowest of the charges that stayed at the defect, in eV over the valence edge of Al₀.₂₅Ga₀.₇₅N where that layer comes nearest, in a gap of 3.71 eV": [0.61, 3.31], "place": "4.0 Å into the Al₀.₂₅Ga₀.₇₅N from interface 1", "atoms_with_a_hole": [{"atom": "Ga107", "which": "1.9 Å from the defect's centre", "place": "3.5 Å into the Al₀.₂₅Ga₀.₇₅N from interface 1", "bonds_angstrom": {"N98": 1.95, "N95": 1.952, "N122": 1.974}, "bond_angles_degrees": [108, 108, 110], "iao_charge": 0.61, "Ga 2p shift, eV": {"HSE06": 0.57, "r²SCAN": 0.51, "PBEsol": 0.49}, "parts_of_PBEsol's_shift_eV": {"initial_state": 0.87, "final_state": -0.38}, "change_eV": {"HSE06": 0.45, "r²SCAN": 0.4, "PBEsol": 0.38}, "parts_of_PBEsol's_change_eV": {"initial_state": 0.8, "final_state": -0.42}, "size_check_eV": 0.02}, {"atom": "Al108", "which": "2.0 Å from the defect's centre", "place": "3.4 Å into the Al₀.₂₅Ga₀.₇₅N from interface 1", "bonds_angstrom": {"N96": 1.852, "N93": 1.871, "N123": 1.878}, "bond_angles_degrees": [110, 111, 114], "iao_charge": 0.95, "Al 2p shift, eV": {"HSE06": 0.84, "r²SCAN": 0.76, "PBEsol": 0.75}, "parts_of_PBEsol's_shift_eV": {"initial_state": 1.1, "final_state": -0.35}, "change_eV": {"HSE06": 0.76, "r²SCAN": 0.67, "PBEsol": 0.68}, "parts_of_PBEsol's_change_eV": {"initial_state": 1.05, "final_state": -0.37}, "size_check_eV": 0.01}, {"atom": "N98", "which": "3.2 Å from the defect's centre", "place": "4.1 Å into the Al₀.₂₅Ga₀.₇₅N from interface 1", "bonds_angstrom": {"Al83": 1.904, "Al114": 1.907, "Ga107": 1.95, "Ga110": 1.965}, "iao_charge": -0.95, "N 1s shift, eV": {"HSE06": 0.27, "r²SCAN": 0.25, "PBEsol": 0.22}, "parts_of_PBEsol's_shift_eV": {"initial_state": 0.18, "final_state": 0.04}, "change_eV": {"HSE06": 0.35, "r²SCAN": 0.33, "PBEsol": 0.32}, "parts_of_PBEsol's_change_eV": {"initial_state": 0.44, "final_state": -0.12}, "size_check_eV": 0.01}], "near_atoms_angstrom": {"Ga107": [1.3, -1.27, 0.54], "Al108": [0.56, 1.84, 0.57], "Ga77": [0.06, -0.05, -2.03], "Al106": [-1.87, -0.6, 0.69], "N123": [0.59, 1.75, 2.45], "N93": [-0.81, 2.98, 0.0], "N103": [-3.03, 0.67, -0.06], "N122": [1.28, -1.32, 2.52], "N91": [-2.13, -2.29, 0.0], "N61": [-1.73, -0.51, -2.58], "Ga137": [0.02, 0.01, 3.16], "N63": [0.49, 1.74, -2.61], "N121": [-1.77, -0.54, 2.58], "N95": [3.08, -0.77, -0.08], "N96": [2.23, 2.28, -0.1], "N98": [0.93, -3.07, -0.11], "N62": [1.36, -1.34, -2.67]}, "PBEsol's initial-state changes of the near atoms' lines, with no hole, eV": {"Ga107 2p": 0.8, "Al108 2p": 1.05, "Ga77 2p": 0.86, "Al106 2p": 1.03, "N123 1s": 0.56, "N93 1s": 0.51, "N103 1s": 0.58, "N122 1s": 0.49, "N91 1s": 0.48, "N61 1s": 0.53, "Ga137 2p": 0.4, "N63 1s": 0.51, "N121 1s": 0.53, "N95 1s": 0.42, "N96 1s": 0.43, "N98 1s": 0.44, "N62 1s": 0.45}}, {"charge": "0", "net_spin_moment_mu_B": 1, "hirshfeld_spins_in_dft's_HSE06": {"Ga77": 0.21, "Al106": 0.11, "Ga107": 0.15}, "Fermi levels at which our DFT code's HSE06 has it lowest of the charges that stayed at the defect, in eV over the valence edge of Al₀.₂₅Ga₀.₇₅N where that layer comes nearest, in a gap of 3.71 eV": [3.32, 3.56], "place": "4.0 Å into the Al₀.₂₅Ga₀.₇₅N from interface 1", "atoms_with_a_hole": [{"atom": "Ga107", "which": "1.9 Å from the defect's centre", "place": "3.4 Å into the Al₀.₂₅Ga₀.₇₅N from interface 1", "bonds_angstrom": {"N98": 1.97, "N122": 1.995, "N95": 2.02}, "bond_angles_degrees": [103, 107, 110], "iao_charge": 0.54, "Ga 2p shift, eV": {"HSE06": -0.27, "r²SCAN": -0.3, "PBEsol": -0.27}, "parts_of_PBEsol's_shift_eV": {"initial_state": 0.25, "final_state": -0.52}, "change_eV": {"HSE06": -0.39, "r²SCAN": -0.41, "PBEsol": -0.38}, "parts_of_PBEsol's_change_eV": {"initial_state": 0.18, "final_state": -0.56}, "size_check_eV": -0.01}, {"atom": "Al108", "which": "1.9 Å from the defect's centre", "place": "3.5 Å into the Al₀.₂₅Ga₀.₇₅N from interface 1", "bonds_angstrom": {"N96": 1.874, "N93": 1.892, "N123": 1.928}, "bond_angles_degrees": [107, 107, 112], "iao_charge": 0.9, "Al 2p shift, eV": {"HSE06": 0.12, "r²SCAN": 0.09, "PBEsol": 0.14}, "parts_of_PBEsol's_shift_eV": {"initial_state": 0.71, "final_state": -0.57}, "change_eV": {"HSE06": 0.03, "r²SCAN": 0.0, "PBEsol": 0.07}, "parts_of_PBEsol's_change_eV": {"initial_state": 0.66, "final_state": -0.59}, "size_check_eV": 0.0}, {"atom": "N98", "which": "3.2 Å from the defect's centre", "place": "4.1 Å into the Al₀.₂₅Ga₀.₇₅N from interface 1", "bonds_angstrom": {"Al114": 1.892, "Al83": 1.901, "Ga110": 1.958, "Ga107": 1.97}, "iao_charge": -0.95, "N 1s shift, eV": {"HSE06": -0.3, "r²SCAN": -0.3, "PBEsol": -0.3}, "parts_of_PBEsol's_shift_eV": {"initial_state": -0.26, "final_state": -0.04}, "change_eV": {"HSE06": -0.21, "r²SCAN": -0.21, "PBEsol": -0.2}, "parts_of_PBEsol's_change_eV": {"initial_state": 0.0, "final_state": -0.2}, "size_check_eV": -0.01}], "near_atoms_angstrom": {"Ga107": [1.18, -1.28, 0.63], "Al108": [0.53, 1.75, 0.48], "Ga77": [0.08, 0.07, -1.95], "Al106": [-1.74, -0.63, 0.71], "N123": [0.58, 1.71, 2.41], "N103": [-2.99, 0.64, -0.04], "N93": [-0.81, 2.99, -0.02], "N95": [3.02, -0.78, -0.05], "N91": [-2.13, -2.31, 0.0], "Ga137": [0.02, -0.03, 3.15], "N61": [-1.71, -0.49, -2.59], "N96": [2.23, 2.27, -0.11], "N122": [1.31, -1.36, 2.62], "N121": [-1.79, -0.57, 2.63], "N98": [0.93, -3.1, -0.1], "N62": [1.33, -1.31, -2.67], "N63": [0.51, 1.83, -2.7]}, "PBEsol's initial-state changes of the near atoms' lines, with no hole, eV": {"Ga107 2p": 0.18, "Al108 2p": 0.66, "Ga77 2p": 0.05, "Al106 2p": 0.54, "N123 1s": 0.23, "N103 1s": 0.26, "N93 1s": 0.14, "N95 1s": 0.08, "N91 1s": 0.09, "Ga137 2p": 0.01, "N61 1s": 0.03, "N96 1s": 0.08, "N122 1s": -0.08, "N121 1s": 0.06, "N98 1s": 0.0, "N62 1s": -0.05, "N63 1s": -0.14}}, {"charge": "−1", "net_spin_moment_mu_B": 0, "Fermi levels at which our DFT code's HSE06 has it lowest of the charges that stayed at the defect, in eV over the valence edge of Al₀.₂₅Ga₀.₇₅N where that layer comes nearest, in a gap of 3.71 eV": [3.57, 3.71], "place": "4.0 Å into the Al₀.₂₅Ga₀.₇₅N from interface 1", "new_bonds_angstrom": {"Ga77–Al108": 2.72, "Al106–Ga107": 2.76}, "atoms_with_a_hole": [{"atom": "Ga107", "which": "1.8 Å from the defect's centre", "place": "3.3 Å into the Al₀.₂₅Ga₀.₇₅N from interface 1", "bonds_angstrom": {"N98": 1.994, "N122": 2.024, "N95": 2.123, "Al106": 2.762}, "iao_charge": 0.44, "Ga 2p shift, eV": {"HSE06": -1.02, "r²SCAN": -1.02, "PBEsol": -0.95}, "parts_of_PBEsol's_shift_eV": {"initial_state": -0.45, "final_state": -0.5}, "change_eV": {"HSE06": -1.14, "r²SCAN": -1.14, "PBEsol": -1.06}, "parts_of_PBEsol's_change_eV": {"initial_state": -0.52, "final_state": -0.54}, "size_check_eV": -0.05}, {"atom": "Al108", "which": "1.8 Å from the defect's centre", "place": "3.7 Å into the Al₀.₂₅Ga₀.₇₅N from interface 1", "bonds_angstrom": {"N96": 1.895, "N93": 1.911, "N123": 1.994, "Ga77": 2.723}, "iao_charge": 0.84, "Al 2p shift, eV": {"HSE06": -0.49, "r²SCAN": -0.49, "PBEsol": -0.41}, "parts_of_PBEsol's_shift_eV": {"initial_state": 0.12, "final_state": -0.53}, "change_eV": {"HSE06": -0.58, "r²SCAN": -0.58, "PBEsol": -0.49}, "parts_of_PBEsol's_change_eV": {"initial_state": 0.07, "final_state": -0.56}, "size_check_eV": -0.02}, {"atom": "N98", "which": "3.3 Å from the defect's centre", "place": "4.1 Å into the Al₀.₂₅Ga₀.₇₅N from interface 1", "bonds_angstrom": {"Al114": 1.87, "Al83": 1.893, "Ga110": 1.951, "Ga107": 1.994}, "iao_charge": -0.96, "N 1s shift, eV": {"HSE06": -0.87, "r²SCAN": -0.85, "PBEsol": -0.82}, "parts_of_PBEsol's_shift_eV": {"initial_state": -0.78, "final_state": -0.04}, "change_eV": {"HSE06": -0.78, "r²SCAN": -0.77, "PBEsol": -0.73}, "parts_of_PBEsol's_change_eV": {"initial_state": -0.53, "final_state": -0.2}, "size_check_eV": -0.04}], "near_atoms_angstrom": {"Al108": [0.51, 1.69, 0.36], "Ga107": [1.04, -1.31, 0.69], "Ga77": [0.09, 0.17, -1.86], "Al106": [-1.65, -0.68, 0.74], "N123": [0.57, 1.68, 2.36], "N103": [-2.96, 0.61, -0.02], "N95": [2.97, -0.79, -0.03], "N93": [-0.81, 3.01, -0.03], "Ga137": [0.02, -0.06, 3.12], "N61": [-1.7, -0.48, -2.59], "N91": [-2.16, -2.33, 0.0], "N96": [2.24, 2.28, -0.12], "N62": [1.32, -1.29, -2.66], "N98": [0.93, -3.14, -0.1], "N121": [-1.8, -0.6, 2.68], "N122": [1.34, -1.4, 2.69], "N63": [0.52, 1.9, -2.77]}, "PBEsol's initial-state changes of the near atoms' lines, with no hole, eV": {"Al108 2p": 0.07, "Ga107 2p": -0.52, "Ga77 2p": -0.68, "Al106 2p": -0.05, "N123 1s": -0.09, "N103 1s": -0.07, "N95 1s": -0.31, "N93 1s": -0.29, "Ga137 2p": -0.38, "N61 1s": -0.43, "N91 1s": -0.34, "N96 1s": -0.33, "N62 1s": -0.52, "N98 1s": -0.53, "N121 1s": -0.42, "N122 1s": -0.67, "N63 1s": -0.78}}], "agreement_of_the_functionals_on_the_changes": {"margin": 0.1, "all methods": {"on_each_atom's_sign": {"agree": 11, "disagree": 0, "too_close_to_tell": 1}, "on_each_pair's_order": {"agree": 64, "disagree": 0, "too_close_to_tell": 2}}, "r²SCAN against HSE06": {"on_each_atom's_sign": {"agree": 11, "disagree": 0, "too_close_to_tell": 1}, "on_each_pair's_order": {"agree": 65, "disagree": 0, "too_close_to_tell": 1}, "mean_difference": -0.0475, "mean_absolute_difference_as_percent_of_the_mean_size": 5.9, "mean_absolute_difference_in_changes_between_atoms_as_percent_of_their_mean_size": 5.2}, "PBEsol against HSE06": {"on_each_atom's_sign": {"agree": 11, "disagree": 0, "too_close_to_tell": 1}, "on_each_pair's_order": {"agree": 64, "disagree": 0, "too_close_to_tell": 2}, "mean_difference": -0.0508, "mean_absolute_difference_as_percent_of_the_mean_size": 11.6, "mean_absolute_difference_in_changes_between_atoms_as_percent_of_their_mean_size": 11.9}}, "median minutes for one hole on 32 CPUs, with each functional starting from the last one's orbitals": {"PBEsol": 5.0, "r²SCAN": 6.4, "HSE06": 41.5}, "run_times": ["single points of the ground state in VASP, in PBEsol, then r²SCAN, then HSE06, 5 runs (284 to 285 atoms): 2,602 to 8,003 s each on 32 vCPUs (AMD EPYC, Intel Xeon).", "single points with a core hole in VASP, in PBEsol, then r²SCAN, then HSE06, 21 runs (284 to 285 atoms): 2,008 to 20,908 s each on 32 vCPUs (AMD EPYC, Intel Xeon).", "single points with a core hole in VASP, in PBEsol, then r²SCAN (284 atoms): 534 s on 32 vCPUs (AMD EPYC)."]}